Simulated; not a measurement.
{"series": "Ions by the loss of O from Sb(O)X3, in the gas", "what_changes": "the ligand X", "about": "These values are gathered from the members' own records, and the series may have further members that aren't given here. A pair of members is compared in the methods that have both. The methods disagree on it if two put it in opposite orders, each by more than any stated margin, and it's otherwise too close to tell if one is within that margin. Signs are counted likewise. A percentage is null where the mean size is within the margin. Agreement between methods doesn't show that they're right.", "quantities": [{"quantity": "the threshold at 0 K of dissociative attachment, with the electron on what is lost, in eV", "methods_and_checks": ["A threshold is the least energy that an electron has to bring for the parts at rest, with no barrier or resonance calculated, and a negative one means that the step gives out energy. Single points in PySCF, in a triple-zeta basis with diffuse functions (quadruple zeta for CCSD(T)), on ωB97X-D3(BJ) structures, with a shared spin–orbit shift and, unless the value is vertical, zero-point energy. A member may never have been made. Each ion has the lowest form that any start reached. Other isomers weren't searched for, and may lie lower. Thresholds of attachment aren't checked against measurements."], "members": [{"member": "e⁻ + SbOF3 → SbF3 + O⁻ (X = F)", "note": "ωB97M-V is 0.43 eV from CCSD(T) for this value, so the main value is unsure.", "ωB97M-V": 0.3, "PBE0-D3(BJ)": 0.42, "r²SCAN-D4": 0.52, "B2GP-PLYP-D3(BJ)": 0.52, "CCSD(T)": 0.73}, {"member": "e⁻ + SbOCl3 → SbCl3 + O⁻ (X = Cl)", "note": "ωB97M-V is 0.36 eV from CCSD(T) for this value, so the main value is unsure.", "ωB97M-V": 0.71, "PBE0-D3(BJ)": 0.8, "r²SCAN-D4": 0.9, "B2GP-PLYP-D3(BJ)": 0.91, "CCSD(T)": 1.07}, {"member": "e⁻ + SbOBr3 → SbBr3 + O⁻ (X = Br)", "ωB97M-V": 0.8, "PBE0-D3(BJ)": 0.89, "r²SCAN-D4": 1.0, "B2GP-PLYP-D3(BJ)": 1.01, "CCSD(T)": 1.14}], "agreement": {"margin": 0.05, "all methods": {"on_each_member's_sign": {"agree": 3, "disagree": 0}, "on_each_pair's_order": {"agree": 3, "disagree": 0}}, "PBE0-D3(BJ) against ωB97M-V": {"on_each_member's_sign": {"agree": 3, "disagree": 0}, "on_each_pair's_order": {"agree": 3, "disagree": 0}, "mean_difference": 0.1, "mean_absolute_difference_as_percent_of_the_mean_size": 16.6, "mean_absolute_difference_in_changes_between_members_as_percent_of_their_mean_size": 6.0}, "r²SCAN-D4 against ωB97M-V": {"on_each_member's_sign": {"agree": 3, "disagree": 0}, "on_each_pair's_order": {"agree": 3, "disagree": 0}, "mean_difference": 0.203, "mean_absolute_difference_as_percent_of_the_mean_size": 33.7, "mean_absolute_difference_in_changes_between_members_as_percent_of_their_mean_size": 6.0}, "B2GP-PLYP-D3(BJ) against ωB97M-V": {"on_each_member's_sign": {"agree": 3, "disagree": 0}, "on_each_pair's_order": {"agree": 3, "disagree": 0}, "mean_difference": 0.21, "mean_absolute_difference_as_percent_of_the_mean_size": 34.8, "mean_absolute_difference_in_changes_between_members_as_percent_of_their_mean_size": 4.0}, "CCSD(T) against ωB97M-V": {"on_each_member's_sign": {"agree": 3, "disagree": 0}, "on_each_pair's_order": {"agree": 3, "disagree": 0}, "mean_difference": 0.377, "mean_absolute_difference_as_percent_of_the_mean_size": 62.4, "mean_absolute_difference_in_changes_between_members_as_percent_of_their_mean_size": 18.0}}}, {"quantity": "the threshold at 0 K of dissociative ionisation, in eV", "methods_and_checks": ["A threshold is the least energy that an electron has to bring for the parts at rest, with no barrier or resonance calculated, and a negative one means that the step gives out energy. Single points in PySCF, in a triple-zeta basis with diffuse functions (quadruple zeta for CCSD(T)), on ωB97X-D3(BJ) structures, with a shared spin–orbit shift and, unless the value is vertical, zero-point energy. A member may never have been made. Each ion has the lowest form that any start reached. Other isomers weren't searched for, and may lie lower. The check that follows covers only the members that are marked as within it. On 16 measured thresholds of dissociative ionisation (of halomethanes, three hydrides and three carbonyls), ωB97M-V is off by a mean of 0.25 eV (2.1%), which passes the limit of 3% that was set beforehand, as do its trends."], "members": [{"member": "e⁻ + SbOF3 → SbF3⁺ + O + 2 e⁻ (X = F)", "ωB97M-V": 13.77, "PBE0-D3(BJ)": 13.69, "r²SCAN-D4": 13.81, "B2GP-PLYP-D3(BJ)": 13.87, "CCSD(T)": 14.06}, {"member": "e⁻ + SbOBr3 → SbBr3⁺ + O + 2 e⁻ (X = Br)", "ωB97M-V": 11.99, "PBE0-D3(BJ)": 11.85, "r²SCAN-D4": 12.04, "B2GP-PLYP-D3(BJ)": 12.05, "CCSD(T)": 12.23}], "agreement": {"margin": 0.05, "all methods": {"on_each_member's_sign": {"agree": 2, "disagree": 0}, "on_each_pair's_order": {"agree": 1, "disagree": 0}}, "PBE0-D3(BJ) against ωB97M-V": {"on_each_member's_sign": {"agree": 2, "disagree": 0}, "on_each_pair's_order": {"agree": 1, "disagree": 0}, "mean_difference": -0.11, "mean_absolute_difference_as_percent_of_the_mean_size": 0.9, "mean_absolute_difference_in_changes_between_members_as_percent_of_their_mean_size": 3.4}, "r²SCAN-D4 against ωB97M-V": {"on_each_member's_sign": {"agree": 2, "disagree": 0}, "on_each_pair's_order": {"agree": 1, "disagree": 0}, "mean_difference": 0.045, "mean_absolute_difference_as_percent_of_the_mean_size": 0.3, "mean_absolute_difference_in_changes_between_members_as_percent_of_their_mean_size": 0.6}, "B2GP-PLYP-D3(BJ) against ωB97M-V": {"on_each_member's_sign": {"agree": 2, "disagree": 0}, "on_each_pair's_order": {"agree": 1, "disagree": 0}, "mean_difference": 0.08, "mean_absolute_difference_as_percent_of_the_mean_size": 0.6, "mean_absolute_difference_in_changes_between_members_as_percent_of_their_mean_size": 2.2}, "CCSD(T) against ωB97M-V": {"on_each_member's_sign": {"agree": 2, "disagree": 0}, "on_each_pair's_order": {"agree": 1, "disagree": 0}, "mean_difference": 0.265, "mean_absolute_difference_as_percent_of_the_mean_size": 2.1, "mean_absolute_difference_in_changes_between_members_as_percent_of_their_mean_size": 2.8}}}, {"quantity": "the threshold at 0 K of dissociative attachment, with the electron on what remains, in eV", "methods_and_checks": ["A threshold is the least energy that an electron has to bring for the parts at rest, with no barrier or resonance calculated, and a negative one means that the step gives out energy. Single points in PySCF, in a triple-zeta basis with diffuse functions (quadruple zeta for CCSD(T)), on ωB97X-D3(BJ) structures, with a shared spin–orbit shift and, unless the value is vertical, zero-point energy. A member may never have been made. Each ion has the lowest form that any start reached. Other isomers weren't searched for, and may lie lower. Thresholds of attachment aren't checked against measurements."], "members": [{"member": "e⁻ + SbOF3 → SbF3⁻ + O (X = F)", "note": "ωB97M-V is 0.48 eV from CCSD(T) for this value, so the main value is unsure.", "ωB97M-V": 0.75, "PBE0-D3(BJ)": 0.74, "r²SCAN-D4": 0.97, "B2GP-PLYP-D3(BJ)": 0.91, "CCSD(T)": 1.23}, {"member": "e⁻ + SbOBr3 → SbBr3⁻ + O (X = Br)", "ωB97M-V": 0.23, "PBE0-D3(BJ)": 0.21, "r²SCAN-D4": 0.4, "B2GP-PLYP-D3(BJ)": 0.38, "CCSD(T)": 0.54}], "agreement": {"margin": 0.05, "all methods": {"on_each_member's_sign": {"agree": 2, "disagree": 0}, "on_each_pair's_order": {"agree": 1, "disagree": 0}}, "PBE0-D3(BJ) against ωB97M-V": {"on_each_member's_sign": {"agree": 2, "disagree": 0}, "on_each_pair's_order": {"agree": 1, "disagree": 0}, "mean_difference": -0.015, "mean_absolute_difference_as_percent_of_the_mean_size": 3.1, "mean_absolute_difference_in_changes_between_members_as_percent_of_their_mean_size": 1.9}, "r²SCAN-D4 against ωB97M-V": {"on_each_member's_sign": {"agree": 2, "disagree": 0}, "on_each_pair's_order": {"agree": 1, "disagree": 0}, "mean_difference": 0.195, "mean_absolute_difference_as_percent_of_the_mean_size": 39.8, "mean_absolute_difference_in_changes_between_members_as_percent_of_their_mean_size": 9.6}, "B2GP-PLYP-D3(BJ) against ωB97M-V": {"on_each_member's_sign": {"agree": 2, "disagree": 0}, "on_each_pair's_order": {"agree": 1, "disagree": 0}, "mean_difference": 0.155, "mean_absolute_difference_as_percent_of_the_mean_size": 31.6, "mean_absolute_difference_in_changes_between_members_as_percent_of_their_mean_size": 1.9}, "CCSD(T) against ωB97M-V": {"on_each_member's_sign": {"agree": 2, "disagree": 0}, "on_each_pair's_order": {"agree": 1, "disagree": 0}, "mean_difference": 0.395, "mean_absolute_difference_as_percent_of_the_mean_size": 80.6, "mean_absolute_difference_in_changes_between_members_as_percent_of_their_mean_size": 32.7}}}]}